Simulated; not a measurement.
{"title": "HCl breaking the last Si–O back bond of (*O)SiF₃, on α-cristobalite SiO₂(101) with 4.9 single silanols per nm² (after 2 HF)", "sort": "cleavage of the last back bond", "process": "chemical etching, by neutral molecules or atoms in a vacuum, with no ions, light or solvent", "equation": "(*O)SiF₃ + HCl(g) → *OH + SiClF₃(g)", "notation": "A star marks an atom that is bound to the rest of the solid, a dot a dangling bond, and (g) one molecule or atom in the gas.", "surface": "α-cristobalite SiO₂(101) with 4.9 single silanols per nm². On the reacting Si atom, F took the place of OH. The surface had already been through (*O)₃SiF + HF(g) → (*O)₂SiF₂ + *OH. Then came (*O)₂SiF₂ + HF(g) → (*O)SiF₃ + *OH. Each earlier step gave the lowest such product that a search found, whatever its barrier.", "molecules": ["HCl, hydrogen chloride"], "series": [{"series": "A molecule breaks one of a surface atom's bonds (the proton's relay: none; the surface: α-cristobalite SiO₂(101) with 4.9 single silanols per nm²; the site: 1; the bond: to *O (a back bond); the atom's end groups: F₃; the atom's bonds to the solid: 1; the earlier steps: 2 × HF)", "what_changes": "the etchant", "here": "HCl"}, {"series": "A molecule breaks one of a surface atom's bonds (the etchant: HCl; the surface: α-cristobalite SiO₂(101) with 4.9 single silanols per nm²; the site: 1; the bond: to *O (a back bond); the atom's end groups: F₃; the atom's bonds to the solid: 1; the earlier steps: 2 × HF)", "what_changes": "the proton's relay", "here": "none"}, {"series": "A molecule breaks one of a surface atom's bonds (the etchant: HCl; the proton's relay: none; the surface: α-cristobalite SiO₂(101) with 4.9 single silanols per nm²; the site: 1; the bond: to *O (a back bond); the atom's end groups: F₃; the atom's bonds to the solid: 1; the earlier steps: 2 × HF)", "what_changes": "the reacting element", "here": "Si"}, {"series": "A molecule breaks one of a surface atom's bonds (the etchant: HCl; the proton's relay: none; the atom's end groups: F₃; the atom's bonds to the solid: 1; the earlier steps: 2 × HF; the kind of bond: one to the solid)", "what_changes": "the surface and its site", "here": "α-cristobalite SiO₂(101) with 4.9 single silanols per nm²; site 1; (*O)SiF₃; bond to *O (a back bond)"}, {"series": "A molecule breaks one of a surface atom's bonds (the etchant: HCl; the proton's relay: none; the surface: α-cristobalite SiO₂(101) with 4.9 single silanols per nm²; the site: 1; the atom's end groups at first: F; the kind of bond: one to the solid; the earlier steps' gas: HF)", "what_changes": "the number of earlier steps on that atom", "here": "2, (*O)SiF₃, bond to *O (a back bond)"}], "method": {"slab": "The slab was cut from the bulk crystal, with two sheets of tetrahedra. Its lowest layers are held at the bulk's places, and their cut bonds are capped with H. Its top was annealed with the learned potential PET-MAD-S 1.6, and r²SCAN+rVV10 then chose among several forms. For this record DFT relaxed all but the 40 held atoms of the slab's 115 (Si₃₂H₁₇O₆₃F₃), in a periodic cell of 12.86 by 12.86 Å at 99° (1.63 nm²) that is 25 Å high.", "dft": "Plane-wave PAW DFT, with a cutoff of 570 eV (around which the plane waves fade out), the Γ point alone, Gaussian smearing of 0.01 eV and a dipole correction. Each gas is one molecule in a box, at the same cutoff. Structures were converged on r²SCAN+rVV10's own forces, to 0.03 eV/Å unless a doubt says otherwise, by our optimiser, in which a learned potential only chooses the next point. Each energy is then a single point with a search for lower electronic states, magnetic ones included. The values in HSE06-D3(BJ), rev-vdW-DF2, RPBE and ωB97M-V are such single points on r²SCAN+rVV10's structures, and not those methods' own minima or saddles. RPBE has no dispersion term, so can put a state that dispersion binds, as it does a large adsorbed molecule, far too high.", "search": "Paths were searched with the potential PET-MAD (PET-MAD-S 1.6, learned from r²SCAN without spin), with D3(BJ) added. From 1 choice of reacting atoms it relaxed 227 poses with the bonds half made, tried to climb from 32 of them to saddles, and drove the bonds from 16 other starts, and found 22 paths, repeats included. 6 of the lowest paths were then tried in DFT. The record gives one that runs downhill from the gas if there is one, and otherwise the lowest, preferring those without side reactions. Each saddle has a negative curvature in DFT, and was followed down on both sides. A lower path, or another reaction altogether, may exist. Any barrier between the gas and the path's start wasn't searched for in DFT. Beside those counts, a second search from 40 new starts, with another learned potential, offered DFT one further path. The lowest product was also sought by a second search, from new starts.", "clusters": "A value “on a cluster” is the slab's in ωB97M-V, plus the named method's less ωB97M-V's on H4ClF3OSi2, which is cut from each structure around the reacting atoms, with H on its 3 cut bonds. A gas is its own cluster. Those runs are the DFT code's, all-electron and scalar-relativistic, with the functionals in x2c-TZVPPall with added diffuse functions, and with no counterpoise correction. CCSD(T) is on restricted Hartree–Fock orbitals, with a frozen core and frozen natural orbitals, in x2c-TZVPPall, and MP2 adds the step to x2c-QZVPPall with diffuse functions, without extrapolating. Whatever the cluster leaves out, such as most of a molecule's binding by dispersion, stays the hybrid's. As a test of the cut, the change from r²SCAN+rVV10 to ωB97M-V in the barrier differs by 0.06 eV between cluster and slab, or 4% of that value. The lowest product has a cluster of its own, around its reacting atoms and any other changed bonds, which is cut from the surface before the step too. No test of that cut is given.", "zero_point_terms": "They are harmonic, from the vibrations of 8 atoms at and around the reacting bonds, with all the others held.", "warnings": "The optimiser's points go through the program's interface for dynamics, which can warn of a trajectory's energy whenever the search jumps to an unrelated structure. A real change of electronic state at a given structure shows against its single point, and is then listed as a doubt."}, "known_errors": ["Where 17 saddles from the same search were set against experiments, mostly for small molecules on silicon and metals, r²SCAN+rVV10's energy from the gas was off by 0.38 eV on average (70% of their mean size), and too low in 16. Against seven measured activation energies of eliminations from silanes, halodisilanes and germanes in the gas, r²SCAN+rVV10 with zero-point terms was off by 0.18 eV on average (8%), and missed our mark on the changes between like reactions (0.28 eV off, or about 100% of their mean size). On those molecules ωB97M-V (7%) and CCSD(T) (5%) met our marks. The highest step of one atom's removal didn't predict the measured activation energies of eight whole etches of Si and SiO₂, and missed our mark. Three of those, all by halogens or their atoms, had a stage for which no path to a stable product was found, and the other five were off by 0.8 eV on average (about 80%).", "In a random 44 steps with a whole barrier, a harder search from another seed moved that by a mean 0.04 eV (3%), and lowered no highest saddle by over 0.05 eV, but in two it found only a barrier 0.3 or 0.5 eV (5 or 48%) higher. Of eight with a partial or stray path, it lowered one by 1.05 eV (75% of those barriers' mean). Of 11 with no barrier, it gave a saddle in one. ", "Energies are electronic ones, extrapolated to no smearing, with no zero-point, thermal or entropy terms and no spin–orbit coupling. They hold for this slab and coverage, and the slab's size wasn't varied for this case.", "A surface that earlier steps prepared may not be in its lowest form. "], "reacting_bonds": {"mechanism_searched": "The reacting Si atom gains Cl, and the O atom from which it parts gains H.", "site_and_mechanism": "directly", "bonds_to_form": ["Si81–Cl116", "O85–H117"], "bonds_to_break": ["Cl116–H117", "Si81–O85"]}, "outcome": "Two saddles were found on the path.", "values": [{"quantity": "barrier", "definition": "The energy of saddle 1 less that of the adsorbed complex. It's the path's largest rise from a minimum to a later saddle. The path itself starts 0.14 eV above the latter, and no barrier between those two was calculated.", "eV": {"r²SCAN+rVV10": 1.34, "CCSD(T) on a cluster": 1.54, "HSE06-D3(BJ)": 1.48, "rev-vdW-DF2": 1.36, "RPBE": 1.69, "ωB97M-V": 1.42}, "agreement": "The slab's 4 methods with dispersion span 0.14 eV, or 10% of r²SCAN+rVV10's value.", "zero_point_term_to_add_eV": {"r²SCAN+rVV10": -0.03}}, {"quantity": "saddle's energy from the gas", "definition": "The energy of saddle 1 less that of the reactants apart. It's negative where the saddle lies below the gas's level.", "eV": {"r²SCAN+rVV10": 0.85, "CCSD(T) on a cluster": 1.11, "HSE06-D3(BJ)": 0.99, "rev-vdW-DF2": 0.9, "RPBE": 1.51, "ωB97M-V": 0.99}, "agreement": "The slab's 4 methods with dispersion agree on the sign, and span 0.14 eV, or 16% of r²SCAN+rVV10's value. RPBE, without dispersion, has the same sign as r²SCAN+rVV10.", "zero_point_term_to_add_eV": {"r²SCAN+rVV10": 0.03}}, {"quantity": "reverse barrier", "definition": "The energy of saddle 1 less that of the path's end. It's the largest such rise on the way back from the path's end.", "eV": {"r²SCAN+rVV10": 0.76, "CCSD(T) on a cluster": 0.87, "HSE06-D3(BJ)": 0.87, "rev-vdW-DF2": 0.79, "RPBE": 1.33, "ωB97M-V": 0.84}, "agreement": "The slab's 4 methods with dispersion span 0.11 eV, or 14% of r²SCAN+rVV10's value.", "zero_point_term_to_add_eV": {"r²SCAN+rVV10": -0.11}}, {"quantity": "adsorption energy", "definition": "The energy of the adsorbed complex less that of the reactants apart. It's negative where the gas binds, before it reacts. Only places near the reacting sites were searched.", "eV": {"CCSD(T) on a cluster": -0.43, "HSE06-D3(BJ)": -0.5, "rev-vdW-DF2": -0.46, "RPBE": -0.18, "ωB97M-V": -0.43}, "zero_point_term_to_add_eV": {"r²SCAN+rVV10": 0.06}}, {"quantity": "reaction energy", "definition": "The energy of the products apart less that of the reactants apart. It's negative where the step releases energy. The surface after was relaxed from this path's end, and may not be in its lowest form.", "eV": {"r²SCAN+rVV10": 0.45, "CCSD(T) on a cluster": 0.58, "HSE06-D3(BJ)": 0.45, "rev-vdW-DF2": 0.36, "RPBE": -0.03, "ωB97M-V": 0.51}, "agreement": "The slab's 4 methods with dispersion agree on the sign, and span 0.15 eV, or 33% of r²SCAN+rVV10's value.", "zero_point_term_to_add_eV": {"r²SCAN+rVV10": 0.12}}, {"quantity": "reaction energy to the lowest product found", "definition": "The same equation's energy, to the lowest product of a separate search over sites and conformers, which a learned potential proposed and DFT relaxed. No path to that product was calculated. This case's series take this value. Its route or site: directly. In it O85 is bonded to H117 and Si61; H117 is bonded to O85.", "eV": {"r²SCAN+rVV10": 0.36, "HSE06-D3(BJ)": 0.37, "rev-vdW-DF2": 0.29, "RPBE": -0.06, "ωB97M-V": 0.42}}, {"quantity": "reaction energy before anything leaves", "definition": "The energy of the path's end less that of the reactants apart.", "eV": {"r²SCAN+rVV10": 0.09, "CCSD(T) on a cluster": 0.24, "HSE06-D3(BJ)": 0.11, "rev-vdW-DF2": 0.11, "RPBE": 0.17, "ωB97M-V": 0.15}, "agreement": "The slab's 4 methods with dispersion agree on the sign, and span 0.06 eV. RPBE, without dispersion, has the same sign as r²SCAN+rVV10.", "zero_point_term_to_add_eV": {"r²SCAN+rVV10": 0.13}}, {"quantity": "desorption energy of what leaves", "definition": "The energy of the products apart less that of the path's end. It includes the surface's relaxation afterwards, and no barrier to it was searched for.", "eV": {"r²SCAN+rVV10": 0.36, "CCSD(T) on a cluster": 0.33, "HSE06-D3(BJ)": 0.34, "rev-vdW-DF2": 0.26, "RPBE": -0.21, "ωB97M-V": 0.35}, "agreement": "The slab's 4 methods with dispersion agree on the sign, and span 0.10 eV, or 28% of r²SCAN+rVV10's value. RPBE, without dispersion, has the opposite sign to r²SCAN+rVV10.", "zero_point_term_to_add_eV": {"r²SCAN+rVV10": -0.02}}], "rate_constants": {"about": "log₁₀ of rates in s⁻¹ over one saddle at one site, by harmonic transition-state theory. Each takes its method's energies, and r²SCAN+rVV10's quantum vibrations of the atoms that the zero-point terms cover, with those under 50 cm⁻¹ raised to that. The spread is that of the methods with dispersion. It isn't the whole error, since tunnelling, other paths, anharmonic motion and the other atoms' entropy are left out. None is given where a barrier is too low for the theory, or from a molecule that the method binds by under 3kT. They haven't been checked against measurements, and aren't rates of growth or etching.", "tables": [{"of": "From the gas over saddle 1. It's for a free site and an ideal gas at 1 Torr, and holds while adsorbed molecules mostly desorb again. None is given where they would mostly fill the site.", "rates": [{"celsius": 25, "log10_per_second": {"r²SCAN+rVV10": -12.7, "CCSD(T) on a cluster": -17.1, "HSE06-D3(BJ)": -15.0, "rev-vdW-DF2": -13.5, "RPBE": -23.8, "ωB97M-V": -15.1}, "spread_in_decades": 4.4}, {"celsius": 250, "log10_per_second": {"r²SCAN+rVV10": -6.5, "CCSD(T) on a cluster": -9.0, "HSE06-D3(BJ)": -7.8, "rev-vdW-DF2": -6.9, "RPBE": -12.8, "ωB97M-V": -7.8}, "spread_in_decades": 2.5}, {"celsius": 600, "log10_per_second": {"r²SCAN+rVV10": -3.1, "CCSD(T) on a cluster": -4.5, "HSE06-D3(BJ)": -3.8, "rev-vdW-DF2": -3.3, "RPBE": -6.8, "ωB97M-V": -3.9}, "spread_in_decades": 1.4}]}, {"of": "From the adsorbed complex over saddle 1. The molecule can desorb instead, so this doesn't rank gases by how readily they react.", "rates": [{"celsius": 25, "log10_per_second": {"r²SCAN+rVV10": -10.5, "CCSD(T) on a cluster": -13.9, "HSE06-D3(BJ)": -13.0, "rev-vdW-DF2": -10.8, "RPBE": -16.4, "ωB97M-V": -11.9}, "spread_in_decades": 3.4}, {"celsius": 250, "log10_per_second": {"r²SCAN+rVV10": -1.0, "CCSD(T) on a cluster": -3.0, "HSE06-D3(BJ)": -2.4, "rev-vdW-DF2": -1.2, "RPBE": null, "ωB97M-V": -1.8}, "spread_in_decades": 2.0}, {"celsius": 600, "log10_per_second": {"r²SCAN+rVV10": 4.0, "CCSD(T) on a cluster": 2.8, "HSE06-D3(BJ)": 3.2, "rev-vdW-DF2": 3.9, "RPBE": null, "ωB97M-V": 3.5}, "spread_in_decades": 1.2}]}, {"of": "Backwards from the path's end over saddle 1. The molecule can desorb instead, so this doesn't rank gases by how readily they react.", "rates": [{"celsius": 25, "log10_per_second": {"r²SCAN+rVV10": 0.7, "CCSD(T) on a cluster": -1.2, "HSE06-D3(BJ)": -1.2, "rev-vdW-DF2": 0.2, "RPBE": null, "ωB97M-V": -0.6}, "spread_in_decades": 1.9}, {"celsius": 250, "log10_per_second": {"r²SCAN+rVV10": 5.4, "CCSD(T) on a cluster": 4.4, "HSE06-D3(BJ)": 4.4, "rev-vdW-DF2": 5.2, "RPBE": null, "ωB97M-V": 4.7}, "spread_in_decades": 1.0}, {"celsius": 600, "log10_per_second": {"r²SCAN+rVV10": 8.0, "CCSD(T) on a cluster": 7.4, "HSE06-D3(BJ)": 7.4, "rev-vdW-DF2": 7.8, "RPBE": null, "ωB97M-V": 7.5}, "spread_in_decades": 0.6}]}]}, "notes": ["Where two minima follow each other on the path, the saddle between them wasn't located. They can differ in conformation or in bonding."], "states": {"about": "All of these are r²SCAN+rVV10's, unless a key names another method. An atom's number is its place in the cell, and a bonded neighbour is any atom within about 1.3 times the sum of the covalent radii, which at a saddle can be a mere contact. Energies count from the surface before the step, with any arriving gas far away. An imaginary wavenumber is from DFT's curvature along a direction that the optimiser's model gave, so its size is a lower limit. Stiff vibrations are the harmonic ones above 1300 cm⁻¹, of the atoms around the reacting bonds alone. A slab's gap and edges are those of the whole thin slab at its k-points, surface states and underside included, so they aren't the material's own. Where a molecule has no bound empty level, its LUMO is a state of its box. The dipole is the whole cell's, and is positive where its positive end is on top.", "in_order": [{"state": "the surface before the step", "is": "a minimum", "lengths_Å": {"Si81–O85": 1.59}, "bonded_neighbours_Å": {"Si81": "F111 1.56, F114 1.57, F112 1.57, O85 1.59", "O85": "Si81 1.59, Si61 1.62"}, "bader_charges_e": {"Si81": 3.39, "O85": -1.68}, "gap_eV": {"r²SCAN+rVV10": 6.65, "HSE06-D3(BJ)": 7.75}, "band_edges_from_the_vacuum_eV": {"r²SCAN+rVV10": {"highest_filled": -8.25, "lowest_empty": -1.6}, "HSE06-D3(BJ)": {"highest_filled": -9.18, "lowest_empty": -1.42}}, "dipole_e_Å": -0.15, "angles_deg": {"Si81–O85–Si61": 147}}, {"state": "the arriving gas", "is": "a molecule of HCl", "lengths_Å": {"Cl116–H117": 1.28}, "stiff_vibrations_per_cm": [2973], "bonded_neighbours_Å": {"Cl116": "H117 1.28", "H117": "Cl116 1.28"}, "bader_charges_e": {"Cl116": -0.29, "H117": 0.29}, "homo_lumo_gap_eV": {"r²SCAN+rVV10": 7.77, "HSE06-D3(BJ)": 8.29}}, {"state": "the adsorbed complex", "is": "a minimum off the path, the lowest that was found with the gas whole, which may lie at another site", "lengths_Å": {"Cl116–H117": 1.31, "H117–O97": 1.76, "Cl116–H102": 2.32}, "stiff_vibrations_per_cm": [2489], "bonded_neighbours_Å": {"O97": "H101 0.97, Si73 1.64", "H102": "O98 0.97", "Cl116": "H117 1.31", "H117": "Cl116 1.31"}, "bader_charges_e": {"O97": -1.45, "H102": 0.63, "Cl116": -0.41, "H117": 0.4, "sum over the atoms from the gas": -0.01}, "gap_eV": {"r²SCAN+rVV10": 6.54, "HSE06-D3(BJ)": 7.48}, "dipole_e_Å": -0.33}, {"state": "the path's start", "is": "a minimum", "energy_eV": -0.35, "lengths_Å": {"Si81–Cl116": 3.64, "O85–H117": 3.33, "Cl116–H117": 1.35, "Si81–O85": 1.61}}, {"state": "saddle 1", "is": "a saddle", "energy_eV": 0.85, "lengths_Å": {"Si81–Cl116": 3.08, "O85–H117": 1.12, "Cl116–H117": 1.79, "Si81–O85": 1.7}, "angles_deg": {"H117–Cl116–Si81": 45, "O85–Si81–Cl116": 64, "Cl116–H117–O85": 148, "Si81–O85–H117": 102}, "imaginary_wavenumber_per_cm": 301, "stiff_vibrations_per_cm": [1732], "bonded_neighbours_Å": {"Si81": "F114 1.55, F112 1.55, F111 1.56, O85 1.70", "O85": "H117 1.12, Si81 1.70, Si61 1.75", "Cl116": "none", "H117": "O85 1.12"}, "bader_charges_e": {"Si81": 3.38, "O85": -1.57, "Cl116": -0.68, "H117": 0.62}, "gap_eV": {"r²SCAN+rVV10": 6.01, "HSE06-D3(BJ)": 6.9}, "dipole_e_Å": -0.44}, {"state": "intermediate 1", "is": "a minimum", "energy_eV": 0.42, "lengths_Å": {"Si81–Cl116": 2.39, "O85–H117": 1.05, "Cl116–H117": 2.61, "Si81–O85": 1.75}}, {"state": "intermediate 2", "is": "a minimum", "energy_eV": 0.4, "lengths_Å": {"Si81–Cl116": 2.29, "O85–H117": 1.03, "Cl116–H117": 2.57, "Si81–O85": 1.77}}, {"state": "saddle 2", "is": "a saddle", "energy_eV": 0.51, "lengths_Å": {"Si81–Cl116": 2.2, "O85–H117": 1.01, "Cl116–H117": 2.51, "Si81–O85": 1.86}, "angles_deg": {"H117–Cl116–Si81": 64, "O85–Si81–Cl116": 85, "Cl116–H117–O85": 93, "Si81–O85–H117": 119}, "imaginary_wavenumber_per_cm": 58, "stiff_vibrations_per_cm": [1344, 2943], "bonded_neighbours_Å": {"Si81": "F114 1.58, F112 1.59, F111 1.62, O85 1.86, Cl116 2.20", "O85": "H117 1.01, Si61 1.69, Si81 1.86", "Cl116": "Si81 2.20", "H117": "O85 1.01"}, "bader_charges_e": {"Si81": 3.33, "O85": -1.55, "Cl116": -0.76, "H117": 0.68}, "gap_eV": {"r²SCAN+rVV10": 6.33, "HSE06-D3(BJ)": 7.28}, "dipole_e_Å": -0.61}, {"state": "the path's end", "is": "a minimum", "energy_eV": 0.09, "lengths_Å": {"Si81–Cl116": 2.01, "O85–H117": 0.98, "Cl116–H117": 3.36, "Si81–O85": 3.04}, "stiff_vibrations_per_cm": [3494], "bonded_neighbours_Å": {"Si81": "F114 1.56, F111 1.56, F112 1.57, Cl116 2.01", "O85": "H117 0.98, Si61 1.62", "Cl116": "Si81 2.01", "H117": "O85 0.98"}, "bader_charges_e": {"Si81": 3.32, "O85": -1.48, "Cl116": -0.77, "H117": 0.65}, "gap_eV": {"r²SCAN+rVV10": 6.53, "HSE06-D3(BJ)": 7.6}, "dipole_e_Å": -0.17}, {"state": "the surface after the step", "is": "a minimum", "lengths_Å": {"O85–H117": 0.98}, "stiff_vibrations_per_cm": [3544], "bonded_neighbours_Å": {"O85": "H117 0.98, Si61 1.62", "H117": "O85 0.98"}, "bader_charges_e": {"O85": -1.47, "H117": 0.65}, "gap_eV": {"r²SCAN+rVV10": 6.56, "HSE06-D3(BJ)": 7.64}, "band_edges_from_the_vacuum_eV": {"r²SCAN+rVV10": {"highest_filled": -8.14, "lowest_empty": -1.58}, "HSE06-D3(BJ)": {"highest_filled": -9.06, "lowest_empty": -1.42}}, "dipole_e_Å": -0.1}, {"state": "the leaving gas", "is": "a molecule of SiClF₃", "lengths_Å": {"Si81–Cl116": 2.0}, "bonded_neighbours_Å": {"Si81": "F114 1.56, F111 1.56, F112 1.56, Cl116 2.00", "Cl116": "Si81 2.00"}, "bader_charges_e": {"Si81": 3.32, "Cl116": -0.77}, "homo_lumo_gap_eV": {"r²SCAN+rVV10": 8.66, "HSE06-D3(BJ)": 9.2}}]}, "structures": {"about": "Positions in Å of the reacting groups and the atoms that hold them, with the vacuum along +z. The minima and saddles are r²SCAN+rVV10's. The slab is periodic in its plane, so two bonded atoms may be printed a cell apart.", "the path's start": "Si61 7.51 14.19 11.79; Si81 6.66 13.51 14.53; O85 6.50 13.58 12.92; F111 7.68 14.60 15.00; F112 7.20 12.12 14.98; F114 5.28 13.80 15.19; Cl116 4.33 10.72 14.56; H117 4.61 10.85 13.25", "saddle 1": "Si61 7.44 14.17 11.82; Si81 6.90 13.73 14.75; O85 6.51 13.46 13.12; F111 7.92 14.91 14.72; F112 7.61 12.49 15.35; F114 5.64 14.18 15.53; Cl116 4.93 11.43 14.22; H117 5.85 12.56 13.19", "saddle 2": "Si61 7.46 14.13 11.83; Si81 6.29 13.40 14.69; O85 6.40 13.28 12.84; F111 7.62 14.31 14.48; F112 6.77 12.88 16.11; F114 5.14 14.47 14.85; Cl116 5.05 11.59 14.54; H117 5.88 12.55 12.37", "the path's end": "Si61 7.41 14.05 11.85; Si81 6.00 14.45 15.65; O85 6.30 13.37 12.82; F111 7.45 14.71 15.10; F112 5.88 15.19 17.02; F114 4.92 15.05 14.69; Cl116 5.68 12.49 15.94; H117 6.03 12.45 12.60"}, "run_times": ["r²SCAN+rVV10 relaxation, with the learned potential PET-MAD choosing the steps, 19 runs (111 to 117 atoms): 30 to 142 s each on 16 vCPUs (AMD EPYC, Intel Xeon).", "r²SCAN+rVV10 single point, with a search for lower electronic states, 25 runs (111 to 117 atoms): 39 to 212 s each on 16 vCPUs (AMD EPYC, Intel Xeon).", "search for the lowest product with the learned potential PET-MAD and D3(BJ), 3 runs (113 to 117 atoms): 470 to 879 s each on 16 vCPUs (AMD EPYC).", "r²SCAN+rVV10 relaxation of a molecule in the DFT code, with the learned potential PET-MAD choosing the steps, 4 runs (2 to 5 atoms): 11 to 26 s each on 8 vCPUs (AMD EPYC).", "r²SCAN+rVV10 single point of a molecule in the DFT code, with a search for lower electronic states, 4 runs (2 to 5 atoms): 14 to 24 s each on 8 vCPUs (AMD EPYC).", "relaxations with the learned potential PET-MAD and D3(BJ) (115 atoms): 588 s on 8 vCPUs (AMD EPYC).", "search for the step's paths with the learned potential PET-MAD and D3(BJ) (117 atoms): 4,101 s on 16 vCPUs (AMD EPYC).", "starts for a second search with the learned potential PET-MAD and D3(BJ) (117 atoms): 471 s on 8 vCPUs (AMD EPYC).", "searches for saddles and their ends with a learned potential, and not DFT (117 atoms): 88 s on one shared H100.", "single points on a second search's paths with the learned potential PET-MAD and D3(BJ) (117 atoms): 111 s on 4 vCPUs (AMD EPYC).", "r²SCAN+rVV10 search for saddles and their ends in the DFT code, with the learned potential PET-MAD choosing the steps (117 atoms): 1,778 s on 16 vCPUs (Intel Xeon).", "first guesses at the step's saddles with the learned potential PET-MAD and D3(BJ) (117 atoms): 521 s on 16 vCPUs (AMD EPYC).", "relaxations with a learned potential, and not DFT (112 atoms): 51 s on one shared H100.", "checks of the proposed structures with the learned potential PET-MAD and D3(BJ) (117 atoms): 39 s on 8 vCPUs (AMD EPYC).", "rev-vdW-DF2 single point, with a search for lower electronic states, 2 runs (112 to 115 atoms): 42 to 54 s each on 16 vCPUs (AMD EPYC).", "RPBE single point, with a search for lower electronic states, 2 runs (112 to 115 atoms): 22 to 27 s each on 16 vCPUs (AMD EPYC).", "HSE06-D3(BJ) single point, with a search for lower electronic states, 2 runs (112 to 115 atoms): 15 s each on one H200.", "ωB97M-V single point, with a search for lower electronic states, 2 runs (112 to 115 atoms): 23 to 27 s each on one H200.", "rev-vdW-DF2 single point of a molecule in the DFT code, with a search for lower electronic states, 2 runs (2 to 5 atoms): 11 to 27 s each on 8 vCPUs (AMD EPYC).", "RPBE single point of a molecule in the DFT code, with a search for lower electronic states, 2 runs (2 to 5 atoms): 6 to 15 s each on 8 vCPUs (AMD EPYC).", "HSE06-D3(BJ) single point of a molecule in the DFT code, with a search for lower electronic states, 2 runs (2 to 5 atoms): 11 to 30 s each on 8 vCPUs (AMD EPYC).", "ωB97M-V single point of a molecule in the DFT code, with a search for lower electronic states, 2 runs (2 to 5 atoms): 27 to 66 s each on 8 vCPUs (AMD EPYC).", "rev-vdW-DF2 single points on 5 structures in the DFT code, with a search for lower electronic states (117 atoms): 266 s on 16 vCPUs (AMD EPYC).", "RPBE single points on 5 structures in the DFT code, with a search for lower electronic states (117 atoms): 140 s on 16 vCPUs (AMD EPYC).", "HSE06-D3(BJ) single points on 5 structures in the DFT code, with a search for lower electronic states (117 atoms): 68 s on one H200.", "ωB97M-V single points on 5 structures in the DFT code, with a search for lower electronic states (117 atoms): 142 s on one H200.", "r²SCAN+rVV10 force constants by finite differences in the DFT code, 6 runs (112 to 117 atoms): 201 to 593 s each on 16 vCPUs (AMD EPYC).", "r²SCAN+rVV10 force constants by finite differences in the DFT code, 2 runs (2 to 5 atoms): 23 to 150 s each on 8 vCPUs (AMD EPYC).", "single points of a molecule or a capped cluster in HSE06-D3(BJ), ωB97M-V, r²SCAN+rVV10, in a triple-zeta basis, in the DFT code, 9 runs (2 to 11 atoms): 3 to 12 s each on 8 vCPUs (AMD EPYC, AMD EPYC 9755).", "CCSD(T) of a molecule or a capped cluster in a triple-zeta basis, with MP2 in a quadruple-zeta one, in the DFT code, 5 runs (9 to 11 atoms): 19 to 32 s each on 16 vCPUs (AMD EPYC).", "CCSD(T) of a molecule or a capped cluster in a triple-zeta basis, with MP2 in a quadruple-zeta one, in the DFT code, 4 runs (2 to 6 atoms): 3 to 15 s each on 8 vCPUs (AMD EPYC, AMD EPYC 9755)."]}